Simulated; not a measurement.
{"formula": "Rb2K2IrO4", "space_group": "C2/m", "property": "band gap and magnetic moments under pressure", "method": {"name": "r²SCAN, from cells of slightly less and more volume with the shape and atoms relaxed, at 0 K", "program": "dft", "known_error": "In our tests of r²SCAN on nine mostly stiff crystals without moments, the gap's dE/d ln V was on average 1.0 eV from the measured one and its dE/dP 7 meV per GPa, though a soft crystal's error per GPa can be many times that, and those tests say nothing of a magnet's slopes."}, "notes": ["The slopes leave out spin–orbit coupling, which can change them.", "The remaining notes are on the crystal's structure and ground state.", "With spin–orbit coupling a gap in r²SCAN is usually too narrow, so it needn't be nearer the real one than the gap without.", "The magnetic orders were compared without spin–orbit coupling, which is strong on Ir, and can change which is lowest.", "r²SCAN can choose the wrong magnetic order, or give one to a crystal that really has none."], "caution": "Some of these results are doubtful; see the notes after them.", "structure": {"cell": {"a": 9.67, "b": 6.435, "c": 6.057, "beta": 107.53}, "sites": [["Rb", "4i", 0.3834, 0, 0.1631], ["K", "4i", 0.195, 0, 0.5914], ["Ir", "2a", 0, 0, 0], ["O", "8j", 0.1124, 0.2098, 0.1994]], "relaxed_in": "r²SCAN", "starting_structure": "a calculated one, made by putting other elements into a structure from the Materials Project or the Crystallography Open Database and relaxing it with the learned potential PET-OMat"}, "values": {"gap_slope_with_pressure_meV_per_GPa": -16.1, "gap_slope_with_log_volume_eV": 0.43, "least_direct_gap_slope_with_log_volume_eV": 0.39, "log_moment_slope_with_log_volume": 0.06, "hydrostatic_bulk_modulus_GPa": 26.4}, "ground_state": {"method": "r²SCAN", "program": "dft", "energy_above_hull_meV_per_atom": 0, "band_gap_eV": 1.05, "band_gap_with_spin_orbit_eV": 0.94, "magnetic_order": "antiferromagnetic"}, "notes_on_the_results": {"notes": ["With 2% less and more volume (steps of 0.02 in ln V), and the shape and atoms relaxed, in the same magnetic order, the pressure changes by +0.57 and −0.49 GPa, which is a bulk modulus of 26.4 GPa. Each 1% of volume changes a by 0.29%, b by 0.19% and c by 0.67%, and the angles too.", "The r²SCAN gap changes by −9 meV when squeezed and by +8 meV when stretched, so dE/d ln V is 0.43 eV and dE/dP is −16.1 meV per GPa.", "The least direct gap changes by −8 meV when squeezed and by +8 meV when stretched, so its dE/d ln V is 0.39 eV and its dE/dP is −14.8 meV per GPa.", "The integral of the spin density's size, which is 0.36 μB per atom, changes by −0.11% when squeezed and by +0.11% when stretched, so d ln m/d ln V is 0.06.", "A slope of under 1 eV in the volume is within the method's error, so even its sign is unsure.", "The remaining notes are on the crystal's structure and ground state.", "Without a U, the gap in r²SCAN of a compound with moments on an open d shell can be several times too narrow."]}, "run_times": {"this_property": ["r²SCAN relaxation in a fixed cell, 9 runs (18 atoms, 120 k-points, spin-polarised): from 23 s (3 steps) to 61 s (4 steps) on 16 vCPUs (Intel Xeon), summing to 4.9 min.", "r²SCAN single point with band energies, 3 runs (18 atoms, 120 k-points, bands at 49 k-points, spin-polarised): 22 to 35 s each on 16 vCPUs (Intel Xeon), summing to 90 s.", "Together these used 1.7 vCPU-hours."]}}